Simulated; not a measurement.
{"material": "NiAs on AlGaN₂(000-1)", "family": "contacts to nitride semiconductors", "design": {"semiconductor": "AlGaN2", "face": "(000-1)", "contact": "NiAs"}, "name": "NiAs on AlGaN₂(000-1)", "semiconductor": "AlGaN2", "semiconductor_face": "(000-1)", "contact": "NiAs", "contact_structure": "NiAs type", "contact_space_group": "P6_3/mmc", "spin": "none, so any magnetic order is left out", "terminating_element": null, "segregated_element": null, "method": "Periodic cells of alternating semiconductor and contact, each with two interfaces and its own orientation of the contact, which takes the strain. The learned potential PET-MAD chose each cell's endings and arrangement. Our DFT code then relaxed all but the semiconductor's middle in r²SCAN (PAW, 480 eV). A barrier joins r²SCAN's Fermi level to the bulk's HSE06 band edges through the electrostatic potential in that middle, with spin–orbit coupling in the valence edge. It is the named face's, and the interface energy is the mean of that face's and the opposite one's. The interface energy is against the bulk semiconductor and the strained contact, whose strain energy is the learned potential's, at the chemical potentials given, which are in the middle of any range that is left free, and against the pure element for any added atoms. That with no reservoir has each cell at the potentials that favour it least, of those that the two crystals allow with the difference between the two mixed elements held as given. A relaxation has settled once its forces are under 0.12 eV/Å and the next step promises under 0.03 eV, or once they are under 0.35 eV/Å and two steps have gained under 0.03 eV.", "check_against_measurements": {"summary": "This method failed its comparison with measurements on such contacts. Against published electron barriers of 13 contacts on GaN and AlN, it was 1.16 eV off (root mean square), though studies of n-type and p-type layers differ by more than that among themselves. Within one study, the difference between two contacts was 1.00 eV off, which is worse than the 0.42 eV of predicting none. AlGaN₂, BN, most compounds and interface energies are unchecked. That comparison came before the search was made to favour stoichiometric faces, and a rerun of most of its cases was still worse than predicting none. The calculated gaps of GaN and AlN are 3.15 and 5.61 eV, against a measured 3.43 (Liu et al., MRS Proceedings) and 6.02 (Physical Review B 82, 075208, 2010). So these values are this method's, and aren't known to be a real contact's.", "properties": {}}, "notes": ["with one cell, the barrier is that of the arrangement found, and another search could give a different one", "across this face the ordered alloy is a stack of pure planes, and each face is tried with only three of its four endings, so which parent compound's layer the contact meets, and a surplus of up to a plane, needn't be a preference", "on this polar face the barrier is rough, as the potential's slope in the semiconductor's middle is followed in a straight line to the face", "arsenic's chemical potential is against its layers as r²SCAN relaxed them, which lie much further apart than in grey arsenic", "every interface is clean and at 0 K; the search lets the outer 3 to 4 Å of each crystal mix, which for a reactive metal can take up most or all of the contact, as that may be only 11 Å thick", "the search is short and can miss the lowest arrangement, and the barriers have no image lowering or band bending", "the k-mesh is shifted to leave out the zone's centre, so states at a band's very edge aren't sampled; a negative barrier means that the Fermi level lies in the band, and its size is rough", "VASP supplied the band edges' small steps from the k-mesh to the true extrema, and the spin–orbit shift", "the two mixed elements' chemical potentials differ as the energies of formation of AlN and GaN do, or as nearly as the contact allows", "in choosing the cells, any more or less N than a stoichiometric face has was priced at whichever end of the semiconductor's range of chemical potentials favours it least", "AlGaN₂ is an ordered crystal, which stands for the alloy with equal parts", "the search could add or remove outer atoms, so the element that meets the contact needn't be the one that usually ends this face"], "electron_barrier_eV": 2.86, "hole_barrier_eV": 1.32, "hse06_band_gap_eV": 4.18, "interface_energy_J_per_m2": 1.94, "interface_energy_with_no_reservoir_J_per_m2": 2.08, "values_are": "means over the cells", "cells_without_a_result": 0, "barrier_standard_error_eV": 0.27, "barrier_standard_error_is": "from the 0.27 eV by which such a contact's cells usually scatter", "chemical_potentials_against_the_elements_eV": {"Al": -2.6, "Ga": -0.65, "N": -0.65, "Ni": -0.29, "As": -0.29}, "cells": [{"contact_face": "(0001)", "contact_strains_percent": [0.8, 0.8], "area_angstrom2": 34.3, "formula": "Al20As18Ga16N36Ni20", "electron_barrier_eV": 2.86, "hole_barrier_eV": 1.32, "interface_energy_J_per_m2": 1.94, "rough_electron_barrier_at_the_opposite_face_eV": 1.12, "k_mesh": [6, 6, 1], "largest_force_eV_per_angstrom": 0.07, "relaxation_settled": true, "thickest_mixed_layer_angstrom": 0.0, "contact_atoms": 38, "contact_atoms_over_3.6_angstrom_from_the_semiconductors": 28, "structure_from_the_learned_potential": {"lattice_angstrom": [[6.291, 0.0, 0.0], [3.145, 5.448, 0.0], [0.058, -1.604, 39.039]], "species": ["As", "As", "As", "Ni", "Ni", "Ni", "Ni", "As", "As", "As", "Al", "Al", "Al", "N", "N", "N", "N", "Al", "Ga", "Ga", "Ga", "Ga", "N", "N", "N", "N", "Al", "Al", "Al", "Al", "N", "N", "N", "N", "Ga", "Ga", "Ga", "Ga", "N", "N", "N", "N", "Al", "Al", "Al", "Al", "N", "N", "N", "N", "Ga", "Ga", "Ga", "Ga", "N", "N", "N", "N", "Al", "Al", "Al", "Al", "N", "N", "N", "N", "Ga", "Ga", "Ga", "Ga", "N", "N", "N", "N", "Al", "Al", "Al", "Al", "N", "N", "N", "N", "Ni", "Ni", "Ni", "As", "As", "As", "Ni", "Ni", "Ni", "Ni", "As", "As", "As", "Ni", "Ni", "Ni", "As", "As", "As", "Ni", "Ni", "Ni", "As", "As", "As", "Ni", "Ni", "Ni"], "cartesian_positions_angstrom": [[9.444, 5.449, -15.465], [6.298, 3.635, -15.466], [3.154, 1.818, -15.423], [5.232, 1.886, -14.198], [5.318, 5.441, -14.196], [8.341, 3.577, -14.197], [9.442, 5.446, -13.01], [7.387, 1.948, -12.864], [7.208, 5.42, -12.866], [4.294, 3.527, -12.869], [6.293, -0.003, -10.544], [6.364, 5.446, -10.439], [4.684, 2.782, -10.441], [4.76, 0.961, -9.91], [1.603, 0.842, -9.911], [6.293, 3.628, -9.921], [3.079, 3.634, -9.91], [7.832, 2.659, -10.438], [4.735, 0.924, -7.917], [1.582, 0.883, -7.918], [3.124, 3.635, -7.918], [6.292, 3.63, -7.905], [1.565, 2.705, -7.289], [3.166, -0.001, -7.288], [4.708, 2.739, -7.288], [6.292, -0.002, -7.282], [0.002, -0.001, -5.371], [7.863, 2.718, -5.374], [6.298, 5.448, -5.372], [4.716, 2.727, -5.373], [4.721, 0.91, -4.821], [6.291, 3.63, -4.823], [1.576, 0.903, -4.821], [3.142, 3.63, -4.821], [4.718, 0.908, -2.846], [6.291, 3.632, -2.846], [1.573, 0.908, -2.846], [3.145, 3.632, -2.846], [0.0, 0.0, -2.178], [7.864, 2.724, -2.178], [6.291, 5.448, -2.178], [4.718, 2.724, -2.178], [0.0, 0.0, -0.286], [7.864, 2.724, -0.286], [6.291, 5.448, -0.286], [4.718, 2.724, -0.286], [4.718, 0.908, 0.286], [6.291, 3.632, 0.286], [1.573, 0.908, 0.286], [3.145, 3.632, 0.286], [4.718, 0.908, 2.252], [6.291, 3.632, 2.252], [1.573, 0.908, 2.252], [3.145, 3.632, 2.252], [0.0, 0.0, 2.919], [7.864, 2.724, 2.919], [6.291, 5.448, 2.919], [4.718, 2.724, 2.919], [0.003, 0.001, 4.816], [7.862, 2.725, 4.813], [6.291, 5.448, 4.815], [4.721, 2.724, 4.813], [4.718, 0.908, 5.379], [6.29, 3.631, 5.395], [1.575, 0.912, 5.389], [3.145, 3.629, 5.384], [3.144, 3.623, 7.342], [4.714, 0.906, 7.338], [1.584, 0.92, 7.355], [6.287, 3.636, 7.368], [3.149, 5.444, 7.976], [3.149, 0.007, 8.011], [4.709, 2.716, 8.018], [7.865, 2.735, 8.042], [6.296, 0.033, 9.847], [4.745, 2.68, 9.919], [3.162, 0.005, 9.928], [7.822, 2.734, 9.958], [1.573, 0.914, 10.415], [6.258, 3.647, 10.45], [4.746, 0.88, 10.463], [3.152, 3.634, 10.479], [1.452, 0.688, 12.304], [5.769, 3.909, 12.318], [5.14, 0.524, 12.357], [3.396, 4.051, 12.333], [6.427, 2.129, 13.47], [3.285, 0.228, 13.636], [4.106, 2.439, 13.834], [7.92, 3.89, 13.876], [1.953, 1.646, 14.916], [5.532, 0.579, 14.947], [7.462, 3.818, 16.154], [1.079, 0.152, 16.352], [4.232, 2.13, 16.156], [5.244, 0.19, 17.408], [2.215, 2.045, 17.423], [5.345, 3.834, 17.341], [3.212, 0.207, 18.672], [6.36, 2.031, 18.577], [3.214, 3.841, 18.665], [5.346, 0.236, 19.881], [2.129, 2.012, 19.892], [5.307, 3.855, 19.875], [7.402, 3.848, 21.099], [1.115, 0.219, 21.146], [4.264, 2.03, 21.094], [5.291, 0.2, 22.35], [2.191, 2.037, 22.354], [5.306, 3.856, 22.35]]}, "structure_relaxed_in_r2scan": {"lattice_angstrom": [[6.291, 0.0, 0.0], [3.145, 5.448, 0.0], [0.052, -1.622, 39.069]], "species": ["As", "As", "As", "Ni", "Ni", "Ni", "Ni", "As", "As", "As", "Al", "Al", "Al", "N", "N", "N", "N", "Al", "Ga", "Ga", "Ga", "Ga", "N", "N", "N", "N", "Al", "Al", "Al", "Al", "N", "N", "N", "N", "Ga", "Ga", "Ga", "Ga", "N", "N", "N", "N", "Al", "Al", "Al", "Al", "N", "N", "N", "N", "Ga", "Ga", "Ga", "Ga", "N", "N", "N", "N", "Al", "Al", "Al", "Al", "N", "N", "N", "N", "Ga", "Ga", "Ga", "Ga", "N", "N", "N", "N", "Al", "Al", "Al", "Al", "N", "N", "N", "N", "Ni", "Ni", "Ni", "As", "As", "As", "Ni", "Ni", "Ni", "Ni", "As", "As", "As", "Ni", "Ni", "Ni", "As", "As", "As", "Ni", "Ni", "Ni", "As", "As", "As", "Ni", "Ni", "Ni"], "cartesian_positions_angstrom": [[9.437, 5.465, -15.451], [6.292, 3.651, -15.486], [3.15, 1.834, -15.403], [5.248, 1.913, -14.193], [5.3, 5.46, -14.193], [8.328, 3.605, -14.192], [9.43, 5.463, -12.984], [7.397, 1.965, -12.879], [7.186, 5.43, -12.882], [4.278, 3.531, -12.885], [6.291, -0.001, -10.553], [6.357, 5.446, -10.466], [4.683, 2.78, -10.467], [4.749, 0.961, -9.902], [1.604, 0.851, -9.902], [6.29, 3.629, -9.909], [3.082, 3.632, -9.901], [7.832, 2.664, -10.463], [4.733, 0.927, -7.934], [1.582, 0.883, -7.934], [3.12, 3.635, -7.933], [6.29, 3.63, -7.927], [1.563, 2.705, -7.279], [3.165, -0.001, -7.279], [4.707, 2.74, -7.278], [6.29, -0.001, -7.274], [-0.0, -0.0, -5.376], [7.861, 2.718, -5.378], [6.296, 5.448, -5.378], [4.715, 2.728, -5.378], [4.72, 0.911, -4.813], [6.291, 3.631, -4.814], [1.575, 0.904, -4.813], [3.141, 3.631, -4.813], [4.718, 0.908, -2.846], [6.291, 3.632, -2.846], [1.573, 0.908, -2.846], [3.145, 3.632, -2.846], [0.0, 0.0, -2.178], [7.864, 2.724, -2.178], [6.291, 5.448, -2.178], [4.718, 2.724, -2.178], [0.0, 0.0, -0.286], [7.864, 2.724, -0.286], [6.291, 5.448, -0.286], [4.718, 2.724, -0.286], [4.718, 0.908, 0.286], [6.291, 3.632, 0.286], [1.573, 0.908, 0.286], [3.145, 3.632, 0.286], [4.718, 0.908, 2.252], [6.291, 3.632, 2.252], [1.573, 0.908, 2.252], [3.145, 3.632, 2.252], [0.0, 0.0, 2.919], [7.864, 2.724, 2.919], [6.291, 5.448, 2.919], [4.718, 2.724, 2.919], [0.006, 0.002, 4.822], [7.865, 2.727, 4.819], [6.295, 5.448, 4.822], [4.724, 2.725, 4.82], [4.723, 0.909, 5.373], [6.294, 3.632, 5.389], [1.58, 0.914, 5.381], [3.149, 3.631, 5.377], [3.153, 3.626, 7.345], [4.723, 0.907, 7.341], [1.594, 0.923, 7.355], [6.294, 3.638, 7.371], [3.163, 5.447, 7.965], [3.158, 0.009, 8.0], [4.718, 2.716, 8.005], [7.874, 2.737, 8.03], [6.312, 0.042, 9.843], [4.753, 2.682, 9.914], [3.172, 0.006, 9.922], [7.831, 2.741, 9.952], [1.589, 0.923, 10.415], [6.264, 3.648, 10.429], [4.759, 0.879, 10.446], [3.166, 3.645, 10.462], [1.503, 0.739, 12.32], [5.776, 3.906, 12.319], [5.152, 0.514, 12.359], [3.416, 4.073, 12.313], [6.396, 2.115, 13.476], [3.307, 0.184, 13.65], [4.061, 2.437, 13.824], [7.954, 3.836, 13.876], [1.938, 1.602, 14.879], [5.465, 0.559, 14.956], [7.436, 3.838, 16.161], [1.04, 0.161, 16.36], [4.196, 2.131, 16.166], [5.203, 0.193, 17.419], [2.175, 2.072, 17.406], [5.31, 3.842, 17.339], [3.177, 0.219, 18.669], [6.332, 2.037, 18.553], [3.179, 3.844, 18.694], [5.337, 0.261, 19.893], [2.078, 1.993, 19.899], [5.297, 3.841, 19.874], [7.392, 3.836, 21.093], [1.104, 0.198, 21.172], [4.244, 2.015, 21.105], [5.271, 0.157, 22.398], [2.201, 2.04, 22.398], [5.28, 3.843, 22.39]]}}], "notes_on_the_results": {"notes": ["the search could add or remove atoms at the chemical potentials given, as if from a reservoir, and the interface energy includes what that gained; had the two crystals been their only source, with pure elements left over or the alloy's proportions shifted, the same cells would give 2.08 J/m², or less if those elements reacted in turn"]}, "run_times": ["structure search with the learned potential PET-MAD (110 atoms): 483 s on 16 vCPUs (Intel Xeon).", "r²SCAN relaxation in our DFT code (110 atoms): 524 s on 16 vCPUs (Intel Xeon).", "r²SCAN single point in our DFT code (110 atoms): 759 s on 16 vCPUs (AMD EPYC)."]}